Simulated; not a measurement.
{"formula": "MgZnS2", "space_group": "Pna2_1", "property": "second-order optical susceptibility", "method": {"name": "r²SCAN perturbation theory to third order, for the electrons at low frequency with the ions held", "program": "The DFT code, with our own scripts for the figures over directions", "known_error": "In our tests on 17 crystals with gaps over 1.5 eV in r²SCAN, a main entry was typically 15% from the one measured with infrared light and at worst 3 times it, in NaNO₂, and small entries were far rougher."}, "notes": ["The response has local fields but no excitons, and keeps r²SCAN's own gap, which is about 3.5 eV on its k-mesh, though a mesh can miss the band edges.", "d is half of χ⁽²⁾, in Voigt's notation with x, y and z along a, b and c. Symmetry, and Kleinman's at low frequency, gives the entries that aren't listed, and all change sign in the inverted crystal.", "A powder's d is Kurtz and Perry's root mean square over orientations, which ignores phase matching. The largest d is a size, without its sign.", "Miller's ratio is the powder's d over the cube of the mean linear susceptibility.", "The remaining notes are on the crystal's structure and ground state.", "The gap in r²SCAN is typically 20 to 30% too narrow, by our tests."], "values": {"powder_d_pm_per_V": 2.03, "largest_d_with_pump_and_harmonic_polarised_alike_pm_per_V": 3.71, "light_polarised_for_that_d": "along c", "d_pm_per_V": {"d33": 3.71, "d31": -1.88, "d32": -1.86}, "refractive_indices_for_light_polarised": {"along a": 2.115, "along b": 2.109, "along c": 2.131}, "miller_ratio_pm_per_V": 0.048}, "structure": {"cell": {"a": 6.774, "b": 7.842, "c": 6.363}, "sites": [["Mg", "4a", 0.0871, 0.1236, 0], ["Zn", "4a", 0.0802, 0.6258, 0.0021], ["S", "4a", 0.0743, 0.6183, 0.3703], ["S", "4a", 0.091, 0.1321, 0.3857]], "relaxed_in": "r²SCAN", "starting_structure": "a calculated one from the Alexandria database"}, "ground_state": {"method": "r²SCAN", "program": "dft", "energy_above_hull_meV_per_atom": 23, "magnetic_order": "none"}, "run_times": {"this_property": ["r²SCAN DFPT Raman tensors and χ⁽²⁾ with their ground state (16 atoms, 18 k-points, 150-point k-mesh for the density and further k-points of its own for the field's response): 4.2 min on 16 vCPUs (Intel Xeon)."]}}